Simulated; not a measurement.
{"formula": "MgZrO3", "space_group": "R-3", "property": "lattice thermal conductivity", "of": {"temperature_K": 300}, "method": {"name": "the phonons' Boltzmann equation with three-phonon, four-phonon and isotope scattering, and wave-like tunnelling between branches, on forces from r²SCAN", "program": "The DFT code, phono3py 4.13 and FourPhonon 1.3, with our own scripts for the force constants", "known_error": "In our test of r²SCAN near 300 K on 44 crystals that are bonded in three dimensions, it lay typically 13% above single crystals' measured values and 50% above polycrystals', and one in ten was off by a factor of 2."}, "notes": ["The crystal is taken as perfectly ordered, and any mixing of its elements on one kind of site, as in a solid solution, would usually lower the conductivity, and greatly if their masses differ widely.", "The conductivity is a mean over directions, for the perfect lattice as it is at 0 K, whether or not that survives to this temperature.", "The force constants were fitted to the forces in 142 randomly displaced supercells, with Born charges found by perturbation theory with r²SCAN.", "The strongest bonds set the cubic forces' share, which says little of a loosely held atom.", "The carriers' medians are weighted by the heat that each mode carries, and that of the free path needn't be the product of the other two. These medians follow whichever modes still carry the heat, so more scattering can raise them.", "Branches are counted from the lowest at each wavevector.", "The phonons' mesh has 1,089 wavevectors, and a listed mode's share of the heat is that of all its equivalent wavevectors together. The modes nearest Γ also stand for the longer waves that the mesh misses, so their shares, and those of the lowest frequencies, depend on the mesh.", "Tunnelling between branches is in the conductivity, and is left out of the shares of the heat and of the medians.", "Wavevectors q are in the reciprocal axes of the conventional cell.", "The remaining notes are on the crystal's structure and ground state.", "The gap in r²SCAN is typically 20 to 30% too narrow, by our tests."], "caution": "The crystal's structure or ground state is in some doubt; see the notes after the results.", "structure": {"cell": {"a": 5.335, "c": 14.124}, "sites": [["Mg", "6c", 0, 0, 0.1456], ["Zr", "6c", 0, 0, 0.3588], ["O", "18f", 0.0034, 0.3013, 0.251]], "relaxed_in": "r²SCAN", "starting_structure": "a calculated one from the Alexandria database"}, "values": {"conductivity_W_per_m_K": 8.8, "conductivity_by_axis_W_per_m_K": {"a": 8.7, "b": 8.7, "c": 8.9}, "isotopically_pure_conductivity_W_per_m_K": 8.9, "conductivity_in_100_nm_grains_W_per_m_K": 5.2, "conductivity_by_axis_within_one_100_nm_grain_W_per_m_K": {"a": 5.3, "b": 5.3, "c": 4.9}, "frequency_below_which_heat_is_carried_in_100_nm_grains_cm-1": {"50%": 99, "90%": 298}, "percent_of_heat_by_the_lowest_three_branches_in_100_nm_grains": 72, "lattice_thermal_diffusivity_mm2_per_s": 3.2, "isochoric_heat_capacity_MJ_per_m3_K": 2.73, "heat_carriers": {"median_free_path_nm": 57, "median_speed_km_per_s": 3.9, "median_lifetime_ps": 13, "percent_of_heat_capacity_that_carries_half_the_heat": 0.49}, "frequency_below_which_heat_is_carried_cm-1": {"50%": 73, "90%": 242}, "percent_of_heat_by_frequency_cm-1": {"0 to 50": 25, "50 to 100": 44, "100 to 150": 14, "150 to 200": 4, "200 to 250": 4, "250 to 300": 3, "300 to 350": 2, "over 350": 4}, "percent_of_heat_by_branch": {"1": 15, "2": 44, "3": 24, "4": 3, "5": 2, "6": 2, "7 to 30": 11}, "modes_that_carry_the_most_heat": [{"branch": 3, "at": "q = (1/11, 0, 0)", "equivalent_wavevectors": 6, "frequency_cm-1": 52, "speed_km_per_s": 7.7, "lifetime_ps": 34, "percent_of_heat": 7.4}, {"branch": 2, "at": "q = (1/11, 0, 0)", "equivalent_wavevectors": 6, "frequency_cm-1": 29, "speed_km_per_s": 4.4, "lifetime_ps": 89, "percent_of_heat": 6.5}, {"branch": 2, "at": "q = (1/11, 0, 1/3)", "equivalent_wavevectors": 6, "frequency_cm-1": 45, "speed_km_per_s": 4.3, "lifetime_ps": 91, "percent_of_heat": 6.5}, {"branch": 2, "at": "q = (0, 1/11, 1/3)", "equivalent_wavevectors": 6, "frequency_cm-1": 45, "speed_km_per_s": 4.3, "lifetime_ps": 64, "percent_of_heat": 4.5}, {"branch": 3, "at": "q = (0, 0, 1/3)", "equivalent_wavevectors": 2, "frequency_cm-1": 53, "speed_km_per_s": 6.6, "lifetime_ps": 50, "percent_of_heat": 3.9}, {"branch": 2, "at": "q = (2/11, −1/11, 1/3)", "equivalent_wavevectors": 6, "frequency_cm-1": 60, "speed_km_per_s": 4.1, "lifetime_ps": 40, "percent_of_heat": 2.0}, {"branch": 3, "at": "q = (1/11, 0, 1/3)", "equivalent_wavevectors": 6, "frequency_cm-1": 73, "speed_km_per_s": 6.8, "lifetime_ps": 11, "percent_of_heat": 1.9}, {"branch": 3, "at": "q = (1/11, 1/11, 0)", "equivalent_wavevectors": 6, "frequency_cm-1": 88, "speed_km_per_s": 7.1, "lifetime_ps": 10, "percent_of_heat": 1.6}], "heat_capacity_weighted_anharmonic_linewidth_percent_of_frequency": 1.9, "cubic_forces_at_classical_thermal_displacements_percent_of_harmonic": 14, "four_phonon_percent_of_heat_carrying_phonons_scattering": 4, "tunnelling_percent_of_conductivity": 5}, "ground_state": {"method": "r²SCAN", "program": "dft", "energy_above_hull_meV_per_atom": 70, "magnetic_order": "none"}, "notes_on_the_results": {"notes": ["The conductivity would be 4% higher without four-phonon scattering, and unchanged in the relaxation-time approximation.", "Our own correction for the longest sound waves, which phono3py's mesh samples poorly, gives 15% of the conductivity.", "The grains' walls are taken to scatter every phonon. The conductivity in grains includes 0.41 W/(m K) of tunnelling, which was calculated again with the walls' scattering added to the modes' widths. The values by axis within one grain include tunnelling.", "Tunnelling isn't calculated again for the mean values without four-phonon scattering and with one isotope of each element, but is held at 0.41 W/(m K).", "By the fitted force constants, the lowest optical mode at Γ is 176 cm⁻¹, moving the atoms mostly along c, with 92% of its kinetic energy on Zr; and the lowest mode of the waves that double the cell, at q = (0, 1/2, 1), is 100 cm⁻¹, moving the atoms mostly perpendicular to c, with 84% of its kinetic energy on Zr and 14% on O. A mode can be low because its atoms are heavy, so these shares needn't show which atom is held most loosely.", "A separate calculation of its harmonic spectrum, by frozen waves, found no imaginary mode at its own wavevectors.", "The remaining notes are on the crystal's structure and ground state.", "Another structure of this formula, one from Alexandria in space group R3c, lies 23 meV per atom below the crystal."]}, "run_times": {"this_property": ["Drawing of randomly displaced supercells: 2 s on 4 vCPUs (Intel Xeon).", "r²SCAN single point, 144 runs: from 9 s (30 atoms, 9 k-points) to 34 s (50 atoms, 9 k-points) on 4 vCPUs, summing to 36 min.", "r²SCAN single point, 2 runs (50 atoms, 12 k-points): 8 to 9 s each on 16 vCPUs (AMD EPYC).", "r²SCAN DFPT permittivity and Born charges with their ground state (10 atoms, 98 k-points, further k-points of its own for the field's response): 9 s on 16 vCPUs (AMD EPYC).", "phono3py and FourPhonon, phonon Boltzmann transport with three-phonon scattering and randomly sampled four-phonon processes, after a fit of force constants to given forces (10 atoms, 1,089 three-phonon q-points): 3.6 min on 16 vCPUs (AMD EPYC).", "Together these used 3.5 vCPU-hours."]}}